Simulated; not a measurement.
{"formula": "C7H5CuN5O3", "space_group": "P-1", "property": "band gap and magnetic moments under pressure", "method": {"name": "r²SCAN+rVV10, from cells of slightly less and more volume with the shape and atoms relaxed, at 0 K", "program": "dft", "known_error": "In our tests of r²SCAN on nine mostly stiff crystals without moments, the gap's dE/d ln V was on average 1.0 eV from the measured one and its dE/dP 7 meV per GPa, though a soft crystal's error per GPa can be many times that, and those tests say nothing of a magnet's slopes."}, "notes": ["Its molecules, chains or layers are only weakly bound to one another, so the modulus, and any slope per GPa, is rough.", "The remaining notes are on the crystal's structure and ground state.", "r²SCAN binds monovalent Cu in oxides too weakly against divalent Cu and the metal, by about 0.1 eV for each Cu atom in our test against measurement. So it makes Cu₂O unstable against CuO and Cu, though the real one is stable.", "Without a U, the gap in r²SCAN+rVV10 of a compound with moments on an open d shell can be several times too narrow.", "r²SCAN+rVV10 can choose the wrong magnetic order, or give one to a crystal that really has none."], "caution": "Some of these results are doubtful; see the notes after them.", "structure": {"cell": {"a": 6.432, "b": 7.985, "c": 9.587, "alpha": 88.99, "beta": 73.14, "gamma": 67.84}, "sites": [["Cu", "2i", 0.2417, 0.208, 0.2061], ["C", "2i", 0.1038, 0.9238, 0.6653], ["C", "2i", 0.1282, 0.9196, 0.319], ["C", "2i", 0.1415, 0.5791, 0.0844], ["C", "2i", 0.2887, 0.7772, 0.9631], ["C", "2i", 0.3423, 0.6342, 0.3585], ["C", "2i", 0.4498, 0.344, 0.7127], ["C", "2i", 0.4683, 0.1785, 0.7665], ["O", "2i", 0.0843, 0.78, 0.7172], ["O", "2i", 0.2588, 0.2809, 0.4237], ["O", "2i", 0.2883, 0.9443, 0.6037], ["N", "2i", 0.1173, 0.736, 0.0391], ["N", "2i", 0.1309, 0.7662, 0.3737], ["N", "2i", 0.1385, 0.4445, 0.1326], ["N", "2i", 0.3195, 0.9525, 0.25], ["N", "2i", 0.43, 0.8317, 0.8984], ["H", "2i", 0.1437, 0.2542, 0.5034], ["H", "2i", 0.2804, 0.4524, 0.7244], ["H", "2i", 0.3407, 0.5088, 0.4035], ["H", "2i", 0.3174, 0.1468, 0.8226], ["H", "2i", 0.4162, 0.1985, 0.4252]], "relaxed_in": "r²SCAN+rVV10", "starting_structure": "a measured one from the Crystallography Open Database"}, "values": {"gap_slope_with_pressure_meV_per_GPa": -9.3, "gap_slope_with_log_volume_eV": 0.13, "least_direct_gap_slope_with_log_volume_eV": 0.17, "log_moment_slope_with_log_volume": 0.04, "hydrostatic_bulk_modulus_GPa": 13.9}, "ground_state": {"method": "r²SCAN+rVV10", "program": "dft", "energy_above_hull_meV_per_atom": 256, "band_gap_eV": 1.68, "magnetic_order": "antiferromagnetic", "kind_of_order_is_decided_in_this_method": false}, "notes_on_the_results": {"notes": ["With 2% less and more volume (steps of 0.02 in ln V), and the shape and atoms relaxed, in the same magnetic order, the pressure changes by +0.30 and −0.26 GPa, which is a bulk modulus of 13.9 GPa. Each 1% of volume changes a by −0.03%, b by 0.34% and c by 0.44%, and the angles too.", "The r²SCAN+rVV10 gap changes by −2 meV when squeezed and by +3 meV when stretched, so dE/d ln V is 0.13 eV and dE/dP is −9.3 meV per GPa.", "The least direct gap changes by −3 meV when squeezed and by +4 meV when stretched, so its dE/d ln V is 0.17 eV and its dE/dP is −12.4 meV per GPa.", "The integral of the spin density's size, which is 0.06 μB per atom, changes by −0.08% when squeezed and by +0.08% when stretched, so d ln m/d ln V is 0.04.", "A slope of under 1 eV in the volume is within the method's error, so even its sign is unsure.", "The remaining notes are on the crystal's structure and ground state.", "Its volume ends 7% smaller than in the measured structure from which it began. The calculation leaves out thermal and zero-point expansion.", "The magnetic order is undecided, since the lowest states are too close to rank with confidence.", "The gap depends on the order: in r²SCAN+rVV10 and on the same k-points, another state, with a net moment of 1.0 μB per formula unit, has a gap that is 0.12 eV narrower."]}, "run_times": {"this_property": ["r²SCAN+rVV10 relaxation in a fixed cell, 9 runs (42 atoms, 90 k-points, spin-polarised): from 2.5 min (6 steps) to 7.1 min (8 steps) on 16 vCPUs (Intel Xeon), summing to 48 min.", "r²SCAN+rVV10 single point with band energies, 3 runs (42 atoms, 90 k-points, bands at 46 k-points, spin-polarised): 86 s to 3.0 min each on 16 vCPUs (Intel Xeon), summing to 6.2 min.", "Together these used 14 vCPU-hours."]}}